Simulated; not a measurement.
{"formula": "ScVO4", "space_group": "I4_1/amd", "property": "Seebeck coefficient against doping and temperature", "of": {"carriers": "holes"}, "method": {"name": "Boltzmann equation at a constant relaxation time, on r²SCAN's bands with spin–orbit coupling", "program": "The DFT code and BoltzTraP2 26.3.1", "known_error": "In our only tests with gaps over 1 eV in r²SCAN, on three oxides and TiCoSb, whose gaps reach 2.2 eV, it fell short of all 14 measured coefficients, typically by a third."}, "notes": ["BoltzTraP2 interpolated the bands from 81 k-points that symmetry leaves distinct, and misses further points near the edges by about 1 meV.", "Each mass is that of one parabolic band with as many holes and the same conductivity or Seebeck coefficient.", "The values without an axis are for grains of all orientations side by side.", "While one sign of carrier conducts, the coefficient depends on how the relaxation time changes with energy, and not on its length. The second set of values has scattering in proportion to the density of states, which in doped crystals missed measurements by more, nearly always falling short, and sometimes had the wrong sign.", "Doping only moves the Fermi level in the static crystal's bands, which is crude at 10²¹ per cm³. Phonon drag and polarons are left out, and whether the crystal can be so doped or so heated isn't calculated.", "The remaining notes are on the crystal's structure and ground state.", "In our tests on thirteen oxides of pentavalent V, the gap in r²SCAN was from 13% narrower than the measured one to 30% wider, and more often wider."], "caution": "Some of these results are doubtful; see the notes after them.", "structure": {"origin_choice": 2, "cell": {"a": 6.78, "c": 6.118}, "sites": [["Sc", "4a", 0, 0.75, 0.125], ["V", "4b", 0, 0.25, 0.375], ["O", "16h", 0, 0.0571, 0.197]], "relaxed_in": "r²SCAN", "starting_structure": "a measured one from the Crystallography Open Database"}, "values": {"net_doping_per_cm3": [1e+18, 1e+19, 1e+20, 1e+21], "seebeck_coefficient_microvolt_per_K": {"300 K": [676, 478, 282, 111], "600 K": [771, 573, 376, 191], "900 K": [835, 637, 440, 250]}, "seebeck_coefficient_with_scattering_by_density_of_states_microvolt_per_K": {"300 K": [629, 431, 238, 74], "600 K": [711, 512, 315, 129], "900 K": [763, 565, 367, 177]}, "seebeck_coefficient_by_axis_microvolt_per_K": {"a": {"300 K": [668, 470, 275, 104], "600 K": [763, 565, 368, 186], "900 K": [830, 632, 434, 246]}, "c": {"300 K": [705, 507, 310, 131], "600 K": [794, 596, 398, 207], "900 K": [849, 651, 453, 259]}}, "conductivity_over_relaxation_time_1e18_per_ohm_m_s": {"300 K": [0.0078, 0.078, 0.79, 7.8], "600 K": [0.0075, 0.075, 0.75, 7.3], "900 K": [0.0069, 0.069, 0.69, 6.7]}, "conductivity_over_relaxation_time_by_axis_1e18_per_ohm_m_s": {"a": {"300 K": [0.0094, 0.094, 0.93, 8.8], "600 K": [0.0084, 0.084, 0.84, 7.9], "900 K": [0.0075, 0.075, 0.75, 7.2]}, "c": {"300 K": [0.0047, 0.048, 0.49, 6.0], "600 K": [0.0057, 0.057, 0.57, 6.0], "900 K": [0.0057, 0.057, 0.57, 5.7]}}, "fermi_level_below_the_valence_band_top_eV": {"300 K": [-0.14, -0.08, -0.02, 0.08], "600 K": [-0.33, -0.21, -0.09, 0.05], "900 K": [-0.55, -0.38, -0.2, 0.0]}, "conductivity_mass_in_electron_masses": {"300 K": [3.6, 3.6, 3.6, 3.6], "600 K": [3.7, 3.7, 3.8, 3.9], "900 K": [4.1, 4.1, 4.1, 4.2]}, "seebeck_mass_in_electron_masses": {"300 K": [4.1, 4.1, 4.1, 4.1], "600 K": [4.3, 4.3, 4.3, 4.5], "900 K": [4.7, 4.7, 4.7, 4.9]}, "highest_power_factor_over_relaxation_time_1e10_W_per_m_K2_s": {"300 K": 9.8, "600 K": 27, "900 K": 42}, "doping_at_that_power_factor_per_cm3": {"300 K": 7e+20, "600 K": 1e+21, "900 K": 1e+21}, "seebeck_coefficient_at_that_power_factor_microvolt_per_K": {"300 K": 130, "600 K": 191, "900 K": 250}, "gap_of_these_bands_eV": 3.02}, "ground_state": {"method": "r²SCAN", "program": "dft", "energy_above_hull_meV_per_atom": 0, "magnetic_order": "none"}, "notes_on_the_results": {"notes": ["The bands have a gap of 3.02 eV, against a gap of 3.02 eV without spin–orbit coupling.", "Within 0.3 eV of their top, the valence bands have maxima at Γ (one valley), at a point near k = (0, 0, 0.24) (2 valleys, 0.24 eV lower), at a point near k = (0, 0, 0.26) (2 valleys, 0.26 eV lower) and at the zone-boundary point k = (0.5, 0, 0.5) (4 valleys, 0.28 eV lower). Here k is in the reciprocal axes of the conventional cell. Valleys with a barrier of under 15 meV between them count as one.", "The highest power factor is sought among the dopings of 10¹⁷ to 10²¹ per cm³ that give the coefficient the carriers' own sign, and leave the Fermi level within 0.5 eV of the gap. At 600 and 900 K it is still rising at one of those limits."]}, "run_times": {"this_property": ["r²SCAN+SOC single point with band energies, 2 runs (12 atoms, 4×4×4 k-mesh): 14 s (bands at 36 k-points) and 64 s (bands at 69 k-points) on 16 vCPUs.", "BoltzTraP2, band interpolation and Boltzmann transport (12 atoms, 12 bands, 81 irreducible k-points): 10 s on 4 vCPUs (AMD EPYC).", "BoltzTraP2, band interpolation and search for valleys (12 atoms, 12 bands, 81 irreducible k-points): 3 s on 4 vCPUs (AMD EPYC).", "Together these used 22 vCPU-minutes."]}}